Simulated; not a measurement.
{"formula": "NbCo2", "space_group": "Fd-3m", "property": "magnetocrystalline anisotropy and orbital moments", "method": {"name": "r²SCAN with spin–orbit coupling, by second variation with a local stand-in for r²SCAN's exchange–correlation kernel in the spins' response", "program": "dft", "known_error": "We haven't tested its orbital moments against measurements."}, "notes": ["Orbital moments are means over a site's atoms, within atomic spheres, in second variation, and positive where parallel to the atom's spin.", "The finest k-mesh has 512 points, with 55 empty bands and a smearing of 0.1 eV.", "The remaining notes are on the crystal's structure and ground state.", "r²SCAN puts the magnetic metals Cr, Fe and Co too low in energy beside many of their compounds, so one that has been made can seem unstable, most of all where that element is among its competing phases.", "r²SCAN can give a metal moments that are too large, or that the real one lacks, and can choose the wrong order."], "values": {"anisotropy_constant_MJ_per_m3": null, "spin_magnetisation_T": 1.0, "orbital_moments_μB": {"spins along a": {"Co": 0.075}}}, "structure": {"origin_choice": 2, "cell": {"a": 6.777}, "sites": [["Nb", "8a", 0.125, 0.125, 0.125], ["Co", "16d", 0.5, 0.5, 0.5]], "relaxed_in": "r²SCAN", "starting_structure": "a measured one from the Crystallography Open Database"}, "ground_state": {"method": "r²SCAN", "program": "dft", "energy_above_hull_meV_per_atom": 15, "magnetic_order": "ferromagnetic"}, "notes_on_the_results": {"notes": ["Spin–orbit coupling is added to the collinear state by second variation. In r²SCAN the spin moments within atomic spheres are Nb 0.28, Co 1.60 μB.", "The crystal and its order are cubic, so to second order in the coupling no direction is favoured. The fourth-order constant that is left isn't calculated. In a metal it is usually some hundredths of a MJ/m³, but can be much more where an atom has a large orbital moment."]}, "run_times": {"this_property": ["r²SCAN single point with force-theorem magnetic anisotropy (6 atoms, 8×8×8 k-mesh, spin-polarised): 17 s on 4 vCPUs (AMD EPYC)."]}}